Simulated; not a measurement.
{"formula": "Li2PbGeS4", "space_group": "I-42m", "property": "an insulator's band gap by Slater's half-occupation idea, a semilocal stand-in for GW", "method": {"name": "the DFT-1/2 method, starting from the crystal as relaxed in r²SCAN", "program": "VASP 6.6.1; Quantum ESPRESSO 7.5 for the free atoms' tabulated potentials", "run_in": "PBEsol-1/2", "in_general": "Ferreira, Marques and Teles's method (2008) adds to PBEsol the change in an atom's potential on losing half an electron, cut off to give the widest gap. It is self-consistent, without spin–orbit coupling. Against Tran and Blaha's measured gaps (2017), ours average 0.3 eV too wide for 32 semiconductors (at worst 1.0), and too narrow for five wide-gap oxides (0.5), seven wide-gap halides (1.0), and copper(I) oxide and halides (0.9). Quantum ESPRESSO's atomic code gives that change in the potential, and VASP the levels. Our own scripts trim the change, add it to the PAW data, choose the shells and radii, and find the band edges.", "caveats": ["Its base functional and its rule for d shells were kept here partly because the alternatives overshot measured gaps further, and this crystal may have been among those compared."]}, "caution": "Some of these results are doubtful; see the notes after them.", "structure": {"cell": {"a": 6.523, "c": 7.871}, "sites": [["Li", "4d", 0, 0.5, 0.25], ["Pb", "2a", 0, 0, 0], ["Ge", "2b", 0, 0, 0.5], ["S", "8i", 0.197, 0.197, 0.3388]], "relaxed_in": "r²SCAN", "starting_structure": "a measured one from the Crystallography Open Database"}, "values": {"band_gap_in_PBEsol-1/2_in_eV": 3.37, "excess_of_the_least_direct_gap_over_the_band_gap_in_PBEsol-1/2_in_eV": 0.09}, "notes_on_the_results": {"notes": ["Band gap in PBEsol-1/2, by VASP, on the structure that r²SCAN gave: 3.37 eV, indirect, from the zone-boundary point k = (0.5, 0, 0.5) to a point near k = (0.33, 0.33, 0.52). The least direct gap is 3.46 eV, at the zone-boundary point k = (0, 0, 1). Here k is in the reciprocal axes of the conventional cell.", "In plain PBEsol, the valence top's projection on the atoms' orbitals is 90% S p. Pb 6s came to hold a quarter of it once another shell had been corrected. Half an electron was taken from each of S 3p and Pb 6s.", "The radii were scanned on a coarser k-mesh, where plain PBEsol gives a gap of 2.14 eV. With S 3p's potential cut off at 1.56, 1.82 and 2.13 Å, the gap is 3.24, 3.38 and 3.18 eV, against 2.16 without it, so 1.80 Å was taken, at the peak of a curve through those. With Pb 6s's potential cut off at 0.99, 1.16 and 1.36 Å, the gap is 3.35, 3.38 and 3.34 eV, against 3.29 without it, so 1.14 Å was taken, at the peak of a curve through those.", "With the correction, the projection is 84% S p and 15% Pb s at the valence top, and 32% S p, 31% Ge s and 19% Pb p at the conduction bottom. The tin and lead chalcogenides that we tested have such a top too, and their gaps came out too wide by about 0.6 eV or more, partly for want of spin–orbit coupling.", "Band gap in r²SCAN itself, by our DFT code in the ground state: 2.64 eV, indirect, from the zone-boundary point k = (0.5, 0, 0.5) to a point near k = (0.29, 0.29, 0.57)."], "on_the_method": {"caveats": ["With the correction, the projection is 84% S p and 15% Pb s at the valence top, and 32% S p, 31% Ge s and 19% Pb p at the conduction bottom. The tin and lead chalcogenides that we tested have such a top too, and their gaps came out too wide by about 0.6 eV or more, partly for want of spin–orbit coupling."]}}, "run_times": {"this_calculation": ["VASP, PBEsol-1/2 ground state and band-edge search, with the coarser runs that choose the correction (8 atoms, 75 k-points): 2.9 min on 16 vCPUs (Intel Xeon)."]}}